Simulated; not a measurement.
{"formula": "LiYbW2O8", "space_group": "P2/c", "property": "a calculation that gave no result", "of": "the electronic and static permittivities, Born charges and optical vibrations at Γ", "method": {"name": "the dielectric response, starting from the crystal as relaxed in r²SCANh", "program": "our DFT code", "in_general": "Perturbation theory gives the electronic permittivity and, except in most magnets, the Born charges. Where it can't take the ground state's functional, another stands in. Harmonic vibrations give the ions' part. Against measurements, r²SCAN's electronic permittivity was typically 5% off (HSE06's 2%), at worst 31% high or 66% low, and the top frequency 3%. Across 120 crystals, r²SCAN's static permittivity was typically 4% off below 20, and 21% above. Our DFT code gives the electrons' response and force constants. A repeat uses VASP. Our own scripts take slopes where runs give only forces or Berry phases, impose symmetry and sum rules, find the modes, and apply Gonze and Lee's formulas."}, "notes": ["Its times may leave out other runs that it had begun."], "structure": {"cell": {"a": 4.952, "b": 5.853, "c": 10.82, "beta": 114.71}, "sites": [["Li", "2e", 0, 0.2331, 0.25], ["Yb", "2f", 0.5, 0.8161, 0.25], ["W", "4g", 0.2654, 0.3201, 0.0159], ["O", "4g", 0.155, 0.3934, 0.5974], ["O", "4g", 0.2272, 0.127, 0.1336], ["O", "4g", 0.2822, 0.1359, 0.8881], ["O", "4g", 0.347, 0.4076, 0.3883]], "relaxed_in": "r²SCANh", "starting_structure": "a calculated one from the Materials Project"}, "notes_on_the_results": {"notes": ["The electrons did not reach self-consistency."]}, "run_times": {"this_calculation": ["Our DFT code, r²SCAN single point, 3 runs (spin-polarised): from 92 s (24 atoms, 144 k-points) to 6.6 min (48 atoms, 96 k-points) on 16 vCPUs (AMD EPYC), summing to 9.8 min.", "Our DFT code, r²SCAN relaxation, 2 runs (48 atoms, spin-polarised): 5.9 min (72 k-points, 2 steps) and 16 min (40 k-points, 14 steps) on 16 vCPUs (AMD EPYC).", "Our DFT code, r²SCAN single point with band energies, 2 runs (24 atoms, 144 k-points, spin-polarised): 69 s (bands at 22 k-points) and 2.5 min (bands at 197 k-points) on 16 vCPUs.", "Our DFT code, r²SCAN single point with Berry-phase polarisation, 10 runs (24 atoms, 224 k-points, spin-polarised): 4.8 to 15 min each on 16 vCPUs, summing to 1.7 h.", "Our DFT code, r²SCAN single point with Berry-phase polarisation, 3 runs (24 atoms, 224 k-points, spin-polarised): 5.5 to 8.7 min each on 32 vCPUs, summing to 21 min.", "Our DFT code, r²SCAN single point with Berry-phase polarisation, with its SCF unconverged, 33 runs (24 atoms, 224 k-points, spin-polarised): 6.2 to 18 min each on 16 vCPUs, summing to 5.5 h.", "Together these used 136 vCPU-hours."]}}